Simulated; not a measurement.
{"formula": "Hf2Co2Pt", "space_group": "P4/mbm", "property": "magnetocrystalline anisotropy and orbital moments", "method": {"name": "r²SCAN with spin–orbit coupling, in the projected form, by second variation, summed by tetrahedra, without the spins' canting", "program": "dft", "known_error": "On 20 ferromagnetic metals in our tests, given their measured structures and orders, it had the measured easy direction for 16 and the anisotropy constant within a factor of two for 10, but another order can reverse its sign. r²SCAN has no unique form for spins that can tilt. On 60 random magnets with small cells, in the DFT code but with smearing, older PAW data and coarser k-meshes, the spin–orbit part in its multicollinear form, which we trust less, differed from the projected form's by a median of 21%, and had the other sign for 6."}, "notes": ["With so heavy an element, second variation can be a third off a self-consistent result.", "The anisotropy is for 0 K, and includes the dipolar energy. We haven't tested the orbital moments against measurements.", "The remaining notes are on the crystal's structure and ground state.", "r²SCAN puts the magnetic metals Cr, Fe and Co too low in energy beside many of their compounds, so one that has been made can seem unstable, most of all where that element is among its competing phases.", "r²SCAN can give a metal moments that are too large, or that the real one lacks, and can choose the wrong order."], "caution": "The crystal's structure or ground state is in some doubt; see the notes after the results.", "structure": {"cell": {"a": 6.854, "c": 3.291}, "sites": [["Hf", "4g", 0.1807, 0.6807, 0], ["Co", "4h", 0.3806, 0.8806, 0.5], ["Pt", "2b", 0, 0, 0.5]], "relaxed_in": "r²SCAN", "starting_structure": "a calculated one from the Alexandria database"}, "values": {"anisotropy_constant_MJ_per_m3": -1.67, "anisotropy_energy_meV_per_magnetic_atom": -0.4, "easy_plane_at_right_angles_to": "c", "direction_is_clear_of_the_k_point_error": true, "field_that_turns_it_out_of_the_plane_T": 19, "spin_magnetisation_T": 0.23, "orbital_moments_μB": {"spins along c": {"Hf": -0.011, "Co": 0.044}, "spins along a": {"Hf": -0.005, "Co": 0.062}}}, "ground_state": {"method": "r²SCAN", "program": "dft", "energy_above_hull_meV_per_atom": 114, "magnetic_order": "ferromagnetic", "kind_of_order_is_decided_in_this_method": false}, "notes_on_the_results": {"notes": ["Spin–orbit coupling is added to the collinear state by second variation. In r²SCAN the spin moments within atomic spheres are Hf −0.12, Co 1.08 μB.", "The spins lie in the plane at right angles to c. Along c they cost 0.40 meV per magnetic atom more, so K = −1.67 MJ/m³, to within about 0.12 from the k-points and how they are summed.", "In meV per magnetic atom, the energy along a less that along c is made of −0.46 from spin–orbit coupling in second variation with smearing, +0.06 from removing the smearing and +0.00 from the dipolar fields between the atoms (without a sample's shape). Half the change in each element's spin–orbit energy is Hf −0.03, Co −0.23, Pt −0.24. That splits what two elements cause together equally between them, and would add up to the first part if second order were exact.", "Orbital moments are means over a site's atoms, projected on orthogonalised (Löwdin) atomic orbitals, in second variation, and positive where parallel to the atom's spin.", "As a magnet it has no easy axis, and so no magnetic hardness.", "The dipolar part is summed over the spin density of the run without spin–orbit coupling. It leaves out each atom's field on itself, taking an atom to be all the points that lie nearest to it. With touching spheres as the atoms, it would be −0.006 meV per magnetic atom, in place of −0.004.", "In its projected form, r²SCAN sees the spin density only along the direction that is being tested, so a tilt of the spins away from that direction has no exchange field. Symmetry lets the spins cant when they lie along some of these directions. The projected form leaves out the energy of that canting, which can exceed the whole anisotropy, and reverse its sign.", "The finest k-mesh has 6,912 points. The directions' energies are summed on it by tetrahedra, which have no smearing but converge more slowly with the k-mesh. The density, the spin and orbital moments and the elements' shares have a Gaussian smearing of 0.1 eV. The PAW data and the cutoff, of 627 eV, are the defaults of the DFT code.", "The remaining notes are on the crystal's structure and ground state.", "The magnetic order is undecided, since the lowest states are too close to rank with confidence."]}, "run_times": {"this_property": ["r²SCAN single point (10 atoms, 256 k-points, spin-polarised): 32 s on 8 vCPUs (Intel Xeon).", "NumPy and SciPy, dipolar sum over the spin density: 6 s on 8 vCPUs (Intel Xeon).", "r²SCAN single point with force-theorem magnetic anisotropy, continued from the converged state, 2 runs (10 atoms, 256 k-points, spin-polarised): 5.1 min (2,048-point k-mesh for the non-self-consistent bands) and 9.1 min (6,912-point k-mesh for the non-self-consistent bands) on 8 vCPUs (Intel Xeon).", "Together these used 2.0 vCPU-hours."]}}